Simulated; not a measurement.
{"formula": "Y2Pt8Sb", "space_group": "Amm2", "property": "optical response and colour of a metal", "method": {"name": "r²SCAN", "program": "dft", "known_error": "In our tests on 21 metals, its reflectance near 633 nm missed the measured one by 4 percentage points in the median, but by 19 to 28 in copper, TiN and AuAl₂, and in an earlier test by 38 in VN."}, "notes": ["The spectrum is that of independent particles, without local fields or spin–orbit coupling. The free electrons' damping isn't calculated, but taken as 0.1 eV. The transitions between bands are smeared by 0.1 eV, and their lifetimes, which would smooth peaks and dips, are left out.", "A reflectance is a flat surface's at normal incidence, and the colour is that of its mirror reflection in daylight. They and ε are means over polarisations. The film is free-standing and has that mean ε, and the sunlight is AM1.5G. The sphere is far smaller than the wavelength, and a value for a range is a mean over photon energy.", "The lowest plasmon is taken as the first energy at which ε₁ rises through zero with an ε₂ under 2, or under 5 if that zero is sharp. The strongest peak of energy loss can lie far higher. Over 8 eV ε₁ often grazes zero, so the plasmon can be many eV wide, and another zero could have counted. Its energy hasn't been tested against measurement."], "values": {"unscreened_plasma_energy_of_free_electrons_eV": 3.1, "least_unscreened_plasma_energy_over_polarisations_eV": 2.43, "polarisation_of_plasmon_and_onset": "along a", "lowest_plasmon_eV": 11.82, "interband_onset_eV": null, "reflectance_percent": {"450 nm": 52, "550 nm": 58, "633 nm": 61, "650 nm": 61}, "permittivity_at_633_nm": {"ε1": -5.1, "ε2": 21}, "interband_ε2": {"0.5 eV": 87, "0.75 eV": 57, "1 eV": 55, "1.25 eV": 40, "1.5 eV": 31, "2 eV": 21, "3 eV": 13, "5 eV": 7.0}, "plasmonic_quality_−ε1/ε2_at_633_nm": 0.24, "colour_CIELAB": {"L*": 80, "a*": 1, "b*": 5, "C*": 5}, "sunlight_absorbed_by_an_opaque_piece_percent": 38, "daylight_through_a_10_nm_film_percent": 23, "width_of_hyperbolic_range_eV": 0.0, "absorption_of_a_small_sphere_in_water_um2_per_um3": {"400 to 700 nm": 17, "700 to 1350 nm": 4.0}, "mean_interband_ε2_from_800_to_2500_nm": 51}, "structure": {"cell": {"a": 4.259, "b": 17.435, "c": 5.702}, "sites": [["Y", "4d", 0, 0.1318, 0], ["Pt", "2a", 0, 0, 0.3841], ["Pt", "2b", 0.5, 0, 0.0855], ["Pt", "4d", 0, 0.2034, 0.4686], ["Pt", "4e", 0.5, 0.1169, 0.4008], ["Pt", "4e", 0.5, 0.2405, 0.7205], ["Sb", "2b", 0.5, 0, 0.6617]], "relaxed_in": "r²SCAN", "starting_structure": "a guess, made by putting other elements into a structure that a learned potential had relaxed, and scaling its cell"}, "ground_state": {"method": "r²SCAN", "program": "dft", "energy_above_hull_meV_per_atom": 88, "magnetic_order": "none"}, "notes_on_the_results": {"notes": ["The free electrons' plasma energy is 3.10 eV (3.6 along a, 2.4 along b and 3.1 along c). The plasmon is given for light polarised along a, where the crystal conducts best. That polarisation's ε₁ first rises through zero at 0.72 eV, but with an ε₂ of 69 that is too damped to count as a plasmon. The lowest zero that is sharp, or has little loss, is the plasmon at 11.82 eV.", "For light polarised along a, the ε₂ of the transitions between bands is already over 1 at 0.3 eV, the lowest energy that is looked at, so no onset is given. A clear window, in which it stays under 1 just above the plasmon, is looked for only where the plasmon lies under 5 eV.", "At 633 nm, by axis, ε is −11 + 17i along a, −4.2 + 19i along b and 0.13 + 27i along c. Depending on the polarisation, it reflects 66% along a, 57% along b and 59% along c, a contrast of 9 points.", "The absorption of a small sphere of it in water has no strong, clear peak between 0.5 and 5 eV, but rises to 73 μm² per μm³ by 5 eV. The sphere's plasmon needs ε₁ near −3.5 and a small ε₂.", "From 6.46 eV to 7.06 eV, ε₁ is negative for one polarisation and positive for another, and that is the widest of several such stretches. But to count as hyperbolic it has to be larger in size than ε₂ in both, and no such range is 0.05 eV wide. Within that stretch it comes nearest at 6.68 eV, where ε is 0.44 + 4.7i along a, −1.2 + 4.8i along b and −0.33 + 5.0i along c."]}, "run_times": {"this_property": ["r²SCAN single point with independent-particle optics (11 atoms, 270 k-points, 135-point k-mesh for the optics, 204 bands, k·p interpolation between the k-points): 4.8 min on 4 vCPUs (Intel Xeon)."]}}